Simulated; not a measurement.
{"formula": "GaAlO3", "space_group": "R32", "property": "point defect", "of": {"defect": "Ga on Al's site"}, "method": {"name": "HSE06 supercell at one k-point, with the atoms relaxed from where r²SCAN left them after a search in PBEsol, and corrected for its size, with r²SCAN's changes of energy in a larger supercell of 190 atoms", "program": "VASP 6.6.1, with our DFT code for the band gap and the permittivities, and pydefect 0.10.1 for the correction", "known_error": "This sort of defect wasn't checked systematically, but donors' levels deeper than 0.1 eV were 0.3 eV from measured ones on average, and anion vacancies' 0.5 eV; those tests had no larger supercell and no relaxation in the hybrid."}, "notes": ["Charges from +2 to −2 were calculated, in a supercell of 80 atoms whose images lie 9.8 Å apart. There, at one mean-value k-point, away from Γ, VASP relaxed 23 defect structures with PBEsol, and then, with r²SCAN, the best at each charge that the defect held. A relaxation stops, often at its first step in the second functional, once it is predicted to gain under 4 meV more in the first or 8 meV in the second, and that gain is counted. One that runs out of steps may have up to 50 meV left. The size correction (after Kumagai and Oba) uses a static permittivity of 10.7 to 14.9 by axis.", "An electron that might trap itself beside it wasn't sought.", "The remaining notes are on the crystal's structure and ground state.", "The gap in r²SCAN is typically 20 to 30% too narrow, by our tests."], "caution": "Some of these results are doubtful; see the notes after them.", "values": {"stable_charges": null, "transition_levels": null}, "structure": {"cell": {"a": 4.876, "c": 13.212}, "sites": [["Ga", "6c", 0, 0, 0.1043], ["Al", "6c", 0, 0, 0.3971], ["O", "9d", 0.3165, 0, 0], ["O", "9e", 0.7055, 0, 0.5]], "relaxed_in": "r²SCAN", "starting_structure": "an ordered model of a disordered alloy, made by putting other elements into a structure from the Materials Project or the Crystallography Open Database and relaxing it with the learned potential PET-OMat"}, "ground_state": {"method": "r²SCAN", "program": "our DFT code", "energy_above_hull_meV_per_atom": 20, "magnetic_order": "none"}, "notes_on_the_results": {"notes": ["VASP then relaxed the perfect cell and three of the defect's structures in HSE06, on the same lattice. The perfect cell's atoms hardly moved. The valence-band top is the perfect cell's highest level, moved by r²SCAN's step from its k-point to the true top. The gap of 6.03 eV is HSE06's by our DFT code on r²SCAN's structure, plus the 0.01 eV by which relaxing widened it at the cell's k-point.", "With r²SCAN, VASP also relaxed the states that are stable or nearly so in a larger supercell, of 190 atoms whose images lie 13.0 Å apart, and corrected them likewise. That changed their energies by −0.02 eV at +1 and 0.00 eV at 0. HSE06 wasn't run in that cell, and its energies at those charges are given the same changes.", "Its levels in HSE06 aren't settled, since the study in r²SCAN, with self-interaction taken out, traps a hole on it, and the hybrid binds it less than that study does, and by under 0.6 eV if at all, starting from a structure from that study.", "Counting from the valence-band top, the study from r²SCAN's energies, in HSE06's gap of 6.02 eV on r²SCAN's structure, has (+1/0) at 0.83 eV. That study's energy at a charge of +1 isn't plain r²SCAN's, whose self-interaction tends to spread a carrier. The trapped hole's energy is taken from its orbital, as calculated in the same structure without that carrier. Not all of that study's levels are settled.", "These further numbers aren't settled. By HSE06's own states, at +2, +1 and 0, (+1/0) lies 0.29 eV above the valence-band top."]}, "run_times": {"this_property": ["Our DFT code, r²SCAN single point (10 atoms, 100 k-points): 5 s on 4 vCPUs (AMD EPYC).", "Our DFT code, HSE06 single point with band energies (10 atoms, 4×4×4 k-mesh, bands at 3 k-points): 18 s on 16 vCPUs (AMD EPYC).", "Our DFT code, r²SCAN single point with band energies (10 atoms, 6×6×6 k-mesh, bands at 4 k-points): 8 s on 4 vCPUs (AMD EPYC).", "Our DFT code, r²SCAN DFPT Γ-point phonons, permittivity and Born charges with their ground state (10 atoms, 100 k-points, further k-points of its own for the field's response): 11 s on 16 vCPUs (AMD EPYC).", "pydefect, finite-size charge corrections, 31 runs: 2 to 4 s each on 4 vCPUs (AMD EPYC), summing to 84 s.", "Its runs, timed or not, include those on the perfect crystal, and the semilocal search for the defect's structures."]}}